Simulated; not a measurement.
{"formula": "Y4GeTe4", "space_group": "C2/m", "property": "doping limits", "method": {"name": "r²SCAN+rVV10 supercells of the charged native defects, at one k-point, corrected for their size, and set against HSE06's band edges", "program": "VASP 6.6.1, with our DFT code for the band edges and the permittivity, and pydefect 0.10.1 for the correction", "known_error": "Where two crystals' limits differed by 0.75 eV or more, the one with the lower value had reached the higher measured carrier density in 26 of 26 p-type pairs, mostly against three oxides, and 36 of 47 n-type ones, and in wide gaps the limits can be too hopeful by 0.7 eV or more."}, "notes": ["A limit is the Fermi level at which the first of these native defects costs nothing, and says nothing of whether a dopant dissolves or is shallow."], "caution": "The crystal's structure or ground state is in some doubt; see the notes after the results.", "values": {"host_band_gap_eV": 0.17, "p_type_limit_above_valence_band_eV": 0.22, "n_type_limit_below_conduction_band_eV": -1.08, "growth_for_these_limits": "the best for each doping"}, "structure": {"cell": {"a": 14.326, "b": 4.29, "c": 10.53, "beta": 120.02}, "sites": [["Y", "4i", 0.1922, 0, 0.2917], ["Y", "4i", 0.4102, 0, 0.0944], ["Ge", "2a", 0, 0, 0], ["Te", "4i", 0.1945, 0, 0.7979], ["Te", "4i", 0.3987, 0, 0.5952]], "relaxed_in": "r²SCAN+rVV10", "starting_structure": "a guess, made by putting other elements into another crystal's structure, and relaxing or resizing it with learned potentials"}, "ground_state": {"method": "r²SCAN+rVV10", "program": "our DFT code", "energy_above_hull_meV_per_atom": 0, "magnetic_order": "none"}, "notes_on_the_results": {"notes": ["The limits are from vacancies of Y, Ge and Te; interstitial Y, Ge and Te; the antisites Te on Ge, Te on Y, Ge on Y, Y on Te, Y on Ge and Ge on Te. Net charges are in brackets, with any spin. With its electrons paired, each is taken at its usual charges, or, if it has none, at growing charges of both signs, up to one that is too great for it, and beyond 4 only as far as its ions' full charges lead. Unpaired electrons are tried where one of those states has a level for them. A listed state needn't be the defect's stable one anywhere in the gap, and at a high charge may include carriers that the host traps beside it. The supercell has 54 atoms, and its images lie 11.3 Å apart. There, at one mean-value k-point, away from Γ, VASP relaxed 115 defect structures with PBEsol, and then, with r²SCAN+rVV10, each defect's best at each charge that it held. A relaxation stops, often at its first step in the second functional, once it is predicted to gain under 4 meV more in the first or 8 meV in the second, and that gain is counted. One that runs out of steps may have up to 50 meV left. The size correction (after Kumagai and Oba) uses a static permittivity of 17 to 24 by axis, from our DFT code's perturbation theory with r²SCAN. That functional gives this crystal next to no gap, so the permittivity is a rough one, from a coarse k-mesh that avoids the points of high symmetry.", "Aligned by the mean electrostatic potential, HSE06's valence-band top lies 0.13 eV below r²SCAN+rVV10's, and its conduction-band bottom 0.05 eV above r²SCAN+rVV10's, whose gap is 0.00 eV with the supercell's settings. Since its bands meet or nearly do, r²SCAN+rVV10's edges needn't be the same states as HSE06's, so whatever rests on them is rough. Spin–orbit coupling is left out, and may narrow that gap by up to a few tenths of an eV. The chemical potentials are bounded by the crystal's competing phases, calculated in our DFT code with r²SCAN+rVV10 at 0 K. Any lower form of its own formula is ignored.", "p-type limit: 0.22 eV, counted from the valence-band top into the gap. With the Fermi level there, interstitial Y (3+) and Te on Ge (2+) cost nothing. This gap is too narrow, beside the method's error, to tell whether p-type doping is hindered. This is in the growth that favours p-type doping most, with chemical potentials, counted from the elements at 0 K, of −2.22 eV for Y, 0.00 eV for Ge and −1.33 eV for Te, in equilibrium with elemental Ge.", "In that growth, with the Fermi level at the valence-band top, the formation energies, in the order in which the donors would pin it, are −0.67 eV for interstitial Y (3+), −0.45 eV for Te on Ge (2+), 0.83 eV for interstitial Ge (2+), 2.77 eV for Y on Te (5+), 3.29 eV for the Ge vacancy (4+), 2.56 eV for the Ge vacancy (3+, spin 1/2), 3.53 eV for interstitial Ge (4+), 1.86 eV for the Te vacancy (2+), 2.37 eV for the Ge vacancy (2+), 6.62 eV for Y on Ge (3+, spin 1) and 3.07 eV for Te on Y (+). Where a defect costs more at a greater charge, by these energies it never takes that charge with the Fermi level in the gap. For Y on Ge (5+) there is only a rough estimate from PBEsol, by which it would pin the Fermi level later. Interstitial Y (3+) has 6 Te at 3.05 Å.", "n-type limit: −1.08 eV, counted from the conduction-band bottom into the gap, and so inside the band. Only with the Fermi level there would Ge on Te (2−) cost nothing. This is in the growth that favours n-type doping most, with chemical potentials, counted from the elements at 0 K, of −1.86 eV for Y, −0.50 eV for Ge and −1.57 eV for Te, in equilibrium with solid Y₂Te₃ from the Materials Project and solid Y₅GeTe₅ from Alexandria. The limit depends on how stable solid Y₅GeTe₅ really is, for which only a predicted structure was used.", "In that growth, with the Fermi level at the conduction-band bottom, the formation energies, in the order in which the acceptors would pin it, are 2.17 eV for Ge on Te (2−), 3.82 eV for the Y vacancy (3−), 4.33 eV for Te on Y (3−), 3.59 eV for the Y vacancy (2−, spin 1/2), 3.98 eV for Te on Y (2−, spin 1/2), 2.05 eV for Ge on Te (−, spin 1/2), 2.56 eV for Ge on Y (−) and 4.23 eV for Te on Y (−). Where a defect costs more at a greater charge, by these energies it never takes that charge with the Fermi level in the gap. Ge on Te (2−) has 5 Y at 2.87 to 2.91 Å, where Te had 5 Y at 3.10 to 3.14 Å.", "Interstitial Ge (3+), Te on Y (3+), Te on Y (2+), Ge on Y (+), Y on Ge (7+) and Y on Ge (6+) are left out, since each doesn't hold that charge here, and takes electrons from the valence band or from distant atoms. Y on Te (+), Y on Te (3+), Y on Ge (+), Y on Ge (4+), the Te vacancy (2−), the Te vacancy (−), the Ge vacancy (4−), the Ge vacancy (2−), the Ge vacancy (3−), the Ge vacancy (−), interstitial Te (2−), interstitial Te (−), interstitial Ge (2−), interstitial Ge (−), Te on Y (5−), Te on Y (4−), Ge on Y (3−), Ge on Y (2−), Y on Te (−) and Y on Ge (−) are left out, since each doesn't hold that charge here, and gives electrons to the conduction band or to distant atoms. Whether a defect holds a charge was tested only in PBEsol or r²SCAN, so a state that is left out might be held with the Fermi level between r²SCAN's band edge and HSE06's. The n-type limit lies beyond r²SCAN's own band edge, so such a state could pin the Fermi level sooner. A hole or an electron in a wide orbital that is made of a band's own states is taken to move with that band's edge from r²SCAN to HSE06. The formation energies above include that change, which is 0.25 eV for interstitial Ge (4+), 0.10 eV for Te on Y (3−) and 0.05 eV for Te on Y (2−, spin 1/2). Far inside a band, a charge state that wasn't calculated can form first. So may one that the defect doesn't hold at the band's edge. Such a limit can therefore be too hopeful, by up to about 1 eV.", "The remaining notes are on the crystal's structure and ground state.", "The ground state's bands, in r²SCAN+rVV10, touch or overlap only slightly, and that functional can close a real gap."]}, "run_times": {"this_property": ["Our DFT code, r²SCAN single point (9 atoms, 36 k-points): 16 s on 4 vCPUs (Intel Xeon).", "Our DFT code, r²SCAN single point (9 atoms, 300 k-points): 16 s on 16 vCPUs (Intel Xeon).", "Our DFT code, r²SCAN single point with band energies, 2 runs (9 atoms, 180 k-points): 9 s (bands at 27 k-points) and 21 s (bands at 233 k-points) on 16 vCPUs.", "Our DFT code, r²SCAN single point with band energies (9 atoms, 81 k-points, bands at 4 k-points): 22 s on 4 vCPUs (Intel Xeon).", "Our DFT code, HSE06 single point with band energies, 2 runs (9 atoms, 81 k-points, bands at 5 k-points): 3.5 to 4.8 min each on 16 vCPUs.", "Our DFT code, r²SCAN DFPT permittivity and Born charges with their ground state (9 atoms, 30 k-points): 2.5 min on 16 vCPUs (Intel Xeon).", "Our DFT code, r²SCAN DFPT Γ-point phonons with their ground state (9 atoms, 30 k-points): 4.7 min on 16 vCPUs (AMD EPYC).", "pydefect, finite-size charge corrections, 135 runs: 1 to 4 s each on 4 vCPUs, summing to 5.2 min.", "Its runs, timed or not, include those on the perfect crystal, and any on an element, but not those behind its hull of competing phases."]}}